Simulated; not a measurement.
{"property": "capture of carriers at a defect's level", "host": "β-Ga₂O₃", "formula": "Ga2O3", "space_group": "C2/m", "defect": "C on a site of O next to Hf on a site of Ga", "symbol": "C_O–Hf_Ga", "level": "(+3/+2)", "lies_on": "site 1 of O's 3 kinds (3 Ga at a mean 1.91 Å in the crystal) and site 2 of Ga's 2 kinds (6 O at a mean 2.00 Å in the crystal)", "series": ["Capture at the levels of C_O–Hf_Ga in β-Ga₂O₃", "Capture at the (+3/+2) level of C_O in β-Ga₂O₃, alone and with a neighbouring defect", "Capture at the (+3/+2) level of Hf_Ga in β-Ga₂O₃, alone and with a neighbouring defect"], "method": "Every value is calculated by DFT, and not measured, in our plane-wave PAW DFT code. Each is under its method's name: the screened hybrid HSE06; DD-r²SCAN, which is r²SCAN with a share of 1/ε∞ = 0.265 of unscreened exact exchange; the middle-range hybrid HISS; or plain r²SCAN, whose gap is too narrow. The cell has 170 sites, on r²SCAN's lattice, with one mean-value k-point and smooth cutoffs centred on 510 eV (HSE06 and HISS) and 540 eV (DD-r²SCAN and r²SCAN). Each charge's start came from a search of many sites, shapes and spins in r²SCAN and HSE06, on an earlier build. HSE06 relaxed those starts. To find two states that a downhill path joins, one charge's structure is then given the other charge and relaxed. Each method relaxed both states at those spins, and followed each along the line through the minima, with closed shells kept unpolarised. Lower electronic states were searched for at both minima's structures, and not at the other points. The points take a looser SCF tolerance than the default, which moved a test's energy by under 0.2 meV. Where the carrier leaves its orbital on the defect, the difference of the two curves is extended as a straight line. Levels have Kumagai and Oba's correction (Phys. Rev. B 89, 195205), and count from that method's own band edges. The ions beyond the cell are added, as a second vibration that a point charge displaces, to the relaxation energies, Huang–Rhys factors, light, barriers and cross-sections. Cross-sections follow Alkauskas, Yan and Van de Walle (Phys. Rev. B 90, 075202), on each method's anharmonic curves. All take HSE06's electron–phonon coupling with the bands within 26 meV of the edge, uncorrected for the cell's charge, and a point charge's Sommerfeld factor at HSE06's harmonic mean mass. That analysis is by our own code. There is no spin–orbit coupling, dispersion term, vibrational entropy or narrowing of the gap by vibrations.", "lab_check": {"result": "This kind missed most of the marks that were set before it was compared with measurements. Only its levels passed. The figures are HSE06's, mostly for Si, Ge and GaN, and no gate oxide or silicon nitride was checked.", "levels": "Passed in HSE06 and DD-r²SCAN, and missed in the other two. 55 of 57 were found, and missed by 0.13 eV on average (10% of the gap), and by up to 0.67. DD-r²SCAN's missed by 0.13, HISS's by 0.18 and r²SCAN's by 0.28. Differences within a host missed by 0.14 eV, which is 90% of their mean size, though those over 0.2 eV had the right sign in 93% of pairs. The only three in oxides (Ga₂O₃ and ZnO) were all about 0.4 eV too shallow (34 to 71% of their depth). HSE06's gaps of GaN and AlN are 8% too narrow, and the other hybrids' 5 to 16% too wide. Oxides' gaps may be further off.", "relaxation_energies": "Missed. 20 were too large by 0.17 eV on average (53% of the measured mean), as an offset and not a factor, and the other hybrids' were larger still. In GaN about 0.07 eV of that comes from how the measured ones are defined. Changes within a host were good to 28%, and those over 0.1 eV had the right sign in 96% of pairs. Ten phonon energies were 37% too low, largely as they leave out the ions beyond the cell.", "light": "Missed. All 16 energies were too low, by 0.45 eV on average (17%; DD-r²SCAN's missed by 12% and HISS's by 11%) and by up to 1.3 in ZnO, though changes over 0.2 eV within a host all had the right sign. Ten widths in GaN were within 11% on average, but their order was unreliable.", "cross_sections": "Missed badly. 30 of 44 got a value. The 16 that release under three times their relaxation energy were off by a median factor of 10, and by up to 10⁵. The other 14 were off by a median factor of about 6,000, and by up to 10¹⁰ or more, nearly all too low, as were all 7 at attractive centres.", "barriers": "Missed. The cross-sections' own had a value for only 11, which missed by 0.02 eV on average, or as much as their size. Of the 16 classical barriers on the curves, 8 were under 0.1 eV, and the rest were 0.12 to 2.3 eV. So a high barrier or a small cross-section here doesn't show that the real capture is slow."}, "known_error": "A random sample, of 69 levels of 25 defects, was repeated in HSE06 in a cell about twice as large, at one k-point. In gaps over 2 eV the levels moved by 0.3% of the gap on average, the relaxation energies by 1.5% of their mean and the barriers by 5% of theirs. In narrower gaps those were 1.3%, 7% and 27%, the last mostly in a few cases. Cross-sections typically moved under twofold, but at worst by over 10⁵ (in Ge). By the later, fuller set of those repeats, about one in nine distances between the minima, and one in seven Huang–Rhys factors, moved by 10% or more. Searching 26 crossings in all coordinates changed their barriers by about 20% of their mean, and lowered 5 by over 0.1 eV. In a small cell, VASP's HSE06 repeated 172 sums of the two relaxation energies to 0.3% of their mean in the wider gaps, and to 0.5% in the narrower. In one more it ended in another electronic state, and was 55% higher. A barrier that rests on an extended curve is rough. Searching 61 defects again, with three times the random moves, found a lower state at 7 of their 183 stable charges (4%).", "definitions": "Q is the mass-weighted distance along the straight line from the higher charge's minimum (x = 0) to the lower's (x = 1). A charge's relaxation energy is its energy at the other's structure above its own minimum. Its phonon energy is from the cell's curvature along Q about that minimum, and its Huang–Rhys factor counts the phonons in its relaxation. A barrier on the curves is the least classical energy at which the two states meet, with the carrier at its band's edge. Tunnelling or a crossing off the line can make a real activation energy far lower, and a repulsive centre's field adds to it. Marcus's is (released − λ)²/4λ, for the mean relaxation energy λ, where the two are within twofold. A capture is inverted if it releases more than the final charge's relaxation energy. Light's energies are vertical ones, between the level and that band's edge. They're given where they lie in the gap and both charges keep the carrier on the defect, and don't show that it glows. A width is at half height, for a Gaussian. It takes one vibration along the line for all those in the cell, and so is narrower than they would give wherever soft and stiff ones both take part. A cross-section is for direct capture by many phonons alone, into one final structure, and is the coefficient over √(3kT/m), with the density-of-states mass. It leaves out capture through excited or hydrogen-like states, other vibrations, Auger capture and light, so a real one can be far larger. The carrier is taken to be in its band, though many oxides trap holes by themselves. A host's atom between the sites, with an empty site beside it, has sometimes just swung aside by about 1 Å, with its bonds whole. A small v is a vacancy.", "notes_with_values_in_HSE06_unless_they_name_another_method": ["In this host HSE06 traps a hole with no defect, about 0.24 eV from its band's edge. So a defect binds one only by as much as its level is deeper than that.", "Some of these results are doubtful; see the notes after them."], "band_gap_eV": {"HSE06": 4.21, "DD-r²SCAN": 5.54, "HISS": 5.39, "r²SCAN": 3.02}, "level_above_valence_band_eV": {"HSE06": 1.91, "DD-r²SCAN": 2.56, "HISS": 2.56, "r²SCAN": 0.97}, "distance_between_the_minima_u½Å": {"HSE06": 4.65, "DD-r²SCAN": 4.7, "HISS": 4.79, "r²SCAN": 4.32}, "longest_move_of_an_atom_Å": {"HSE06": 0.28, "DD-r²SCAN": 0.27, "HISS": 0.28, "r²SCAN": 0.25}, "part_of_each_relaxation_energy_from_ions_beyond_the_cell_eV": 0.3, "states": [{"charge": 3, "net_spin_μB": 0, "structure_in_HSE06": "One O lies between the sites, with 1 C at 1.27 Å and 2 Ga at 2.01 to 2.52 Å. One C lies 0.83 Å from a 3-fold site of O, with 1 O at 1.27 Å and 2 Ga at 2.01 to 2.14 Å. One Hf lies on a 6-fold site of Ga, with 5 O at 1.98 to 2.12 Å. A 3-fold site of O is empty, 1.11 Å from the O, 2.29 Å from the C and 4.88 Å from the Hf.", "relaxation_energy_eV": {"HSE06": 1.36, "DD-r²SCAN": 1.47, "HISS": 1.52, "r²SCAN": 1.2}, "phonon_energy_meV": {"HSE06": 20, "DD-r²SCAN": 21, "HISS": 21, "r²SCAN": 21}, "Huang_Rhys_factor": {"HSE06": 56.0, "DD-r²SCAN": 58.0, "HISS": 61.0, "r²SCAN": 47.0}}, {"charge": 2, "net_spin_μB": 1, "structure_in_HSE06": "One O lies between the sites, with 1 C at 1.37 Å and 2 Ga at 1.93 to 2.34 Å. One C lies 0.67 Å from a 3-fold site of O, with 1 O at 1.37 Å, 2 Ga at 1.98 to 2.13 Å and 1 Hf at 2.35 Å. One Hf lies on a 6-fold site of Ga, with 5 O at 2.03 to 2.16 Å and 1 C at 2.35 Å. A 3-fold site of O is empty, 1.13 Å from the O, 2.44 Å from the C and 4.62 Å from the Hf.", "relaxation_energy_eV": {"HSE06": 1.5, "DD-r²SCAN": 1.57, "HISS": 1.62, "r²SCAN": 1.38}, "phonon_energy_meV": {"HSE06": 25, "DD-r²SCAN": 25, "HISS": 25, "r²SCAN": 25}, "Huang_Rhys_factor": {"HSE06": 52.0, "DD-r²SCAN": 54.0, "HISS": 56.0, "r²SCAN": 47.0}}], "electron_capture": {"reaction": "C_O–Hf_Ga(+3) + e⁻ → C_O–Hf_Ga(+2)", "centre": "attractive", "energy_released_eV": {"HSE06": 2.3, "DD-r²SCAN": 2.99, "HISS": 2.83, "r²SCAN": 2.05}, "barrier_rests_on_an_extended_curve_in": "DD-r²SCAN, HISS and r²SCAN", "barrier_on_the_curves_eV": {"r²SCAN": 0.08}, "Marcus's_barrier_eV": {"HSE06": 0.13, "DD-r²SCAN": 0.35, "HISS": 0.25, "r²SCAN": 0.11}, "emitted_light_eV": {"HSE06": 0.8, "DD-r²SCAN": 1.41, "HISS": 1.21, "r²SCAN": 0.66}, "its_width_at_0_K_eV": {"HSE06": 0.51, "DD-r²SCAN": 0.52, "HISS": 0.52, "r²SCAN": 0.5}, "absorbed_light_that_frees_the_carrier_eV": {"HSE06": 3.66, "DD-r²SCAN": 4.45, "HISS": 4.35}, "doubts_on_the_cross_section": "An attractive centre often captures much faster through its hydrogen-like states.", "direct_multiphonon_cross_section_at_300_K_cm²": {"HSE06": 1.7e-15, "DD-r²SCAN": 2e-18, "HISS": 3e-17, "r²SCAN": 4.2e-15}, "its_range_among_the_hybrids_in_decades": 2.9, "in_HSE06": {"coupling_eV_per_u½Å": 0.0094, "coupling_taken_at": "C_O–Hf_Ga(+2)", "Sommerfeld_factor_at_300_K": 23.0, "coefficient_at_300_K_cm³_per_s": 3.8e-08, "cross_section_cm²": {"150 K": 1e-15, "450 K": 2.4e-15}, "its_activation_energy_near_300_K_eV": 0.03}}, "hole_capture": {"reaction": "C_O–Hf_Ga(+2) + h⁺ → C_O–Hf_Ga(+3)", "centre": "repulsive", "energy_released_eV": {"HSE06": 1.91, "DD-r²SCAN": 2.56, "HISS": 2.56, "r²SCAN": 0.97}, "barrier_on_the_curves_eV": {"HSE06": 0.07, "r²SCAN": 0.01}, "Marcus's_barrier_eV": {"HSE06": 0.04, "DD-r²SCAN": 0.18, "HISS": 0.16, "r²SCAN": 0.02}, "emitted_light_eV": {"HSE06": 0.55, "DD-r²SCAN": 1.09, "HISS": 1.04}, "its_width_at_0_K_eV": {"DD-r²SCAN": 0.51, "HISS": 0.51}, "absorbed_light_that_frees_the_carrier_eV": {"HSE06": 3.41, "DD-r²SCAN": 4.13, "HISS": 4.18, "r²SCAN": 2.36}, "doubts_on_the_cross_section": "A point charge overstates the repulsion of so heavy or weakly screened a carrier.", "direct_multiphonon_cross_section_at_300_K_cm²": {"HSE06": 1.2e-24, "DD-r²SCAN": "under 1e-24", "HISS": "under 1e-24", "r²SCAN": 5e-24}, "in_HSE06": {"coupling_eV_per_u½Å": 0.0058, "coupling_taken_at": "C_O–Hf_Ga(+3)", "Sommerfeld_factor_at_300_K": 2.8e-09, "coefficient_at_300_K_cm³_per_s": 7.4e-18, "cross_section_cm²": {"150 K": "under 1e-24", "450 K": 2.8e-23}}}, "agreement_between_methods": {"the_level_lies": {"in the gap's lower half": "HSE06, DD-r²SCAN, HISS and r²SCAN"}, "the_lower_barrier_on_the_curves_is": {"neither, within 0.05 eV or both too high": "HSE06 and HISS", "the hole's": "DD-r²SCAN and r²SCAN"}, "the_electron's_capture_is": {"inverted": "HSE06, DD-r²SCAN, HISS and r²SCAN"}, "the_hole's_capture_is": {"inverted": "HSE06, DD-r²SCAN and HISS", "not inverted": "r²SCAN"}, "range_of_λ_among_the_hybrids_as_percent_of_its_mean": 9}, "atoms_in_HSE06": {"orbital_that_takes_the_carrier": "By Löwdin's projections at x = 0.5 and one k-point, which can make like atoms differ, it has 51% on C1 (mostly p), 19% on O1 (mostly p) and 10% on Hf1 (mostly d), and 1% on the half of the atoms that is furthest from the defect.", "bonds_and_near_distances_that_change_most_Å_from_+3_to_+2": ["C1–Hf1 2.827 → 2.349", "O5–Ga7 2.338 → 2.117", "O2–Hf1 1.980 → 2.157", "Ga4–O1 2.515 → 2.344", "Ga6–O2 2.245 → 2.134", "O1–C1 1.266 → 1.372"], "columns": "atom | place at x = 0, in Å from the defect's middle | move to x = 1, in Å | moments at x = 0 and 1, in μB | Bader charges likewise", "nearest_atoms": ["O1 | 0.65 -0.58 -0.38 | 0.01 0.08 -0.02 | 0.00 0.19 | -1.25 -1.23", "C1 | -0.52 -0.19 -0.10 | -0.03 0.21 0.08 | 0.00 0.46 | 0.14 -0.42", "Hf1 | -1.46 1.94 1.50 | 0.10 -0.16 -0.20 | 0.00 0.12 | 2.74 2.70", "O2 | -1.60 3.38 2.86 | 0.03 -0.03 -0.09 | 0.00 0.01 | -1.33 -1.36", "Ga1 | 1.86 -1.14 1.13 | -0.06 0.04 -0.09 | 0.00 0.01 | 1.97 1.98", "Ga2 | -1.54 0.34 -1.76 | -0.02 0.01 0.06 | 0.00 0.04 | 1.80 1.78", "O3 | -3.40 1.82 0.95 | 0.03 -0.01 0.01 | 0.00 0.00 | -1.35 -1.35", "O4 | -1.08 3.42 0.17 | 0.01 0.01 -0.03 | 0.00 0.00 | -1.35 -1.35", "O5 | 0.53 1.75 1.96 | 0.04 0.12 0.09 | 0.00 0.01 | -1.37 -1.37", "O6 | -1.60 0.32 2.85 | 0.02 0.03 0.01 | 0.00 0.00 | -1.38 -1.37", "Ga3 | -1.43 -1.28 1.50 | 0.03 0.00 -0.06 | 0.00 0.04 | 1.93 1.91", "Ga4 | 1.73 0.52 -2.36 | -0.06 0.00 0.11 | 0.00 0.00 | 2.03 2.04", "Ga5 | 1.75 -2.86 -2.39 | -0.01 0.01 0.01 | 0.00 0.00 | 2.02 2.01", "O7 | 1.88 -1.17 -3.48 | -0.02 0.00 0.03 | 0.00 0.00 | -1.33 -1.33", "Ga6 | -1.41 5.02 1.34 | -0.01 -0.06 0.03 | 0.00 0.00 | 2.05 2.05", "Ga7 | 0.37 3.45 3.55 | -0.02 -0.05 -0.06 | 0.00 0.00 | 2.04 2.05"]}, "curves_in_HSE06": {"columns": "x | Q in u½Å | the cell's energy in eV above its own minimum, of C_O–Hf_Ga(+3) | of C_O–Hf_Ga(+2). Brackets mark a point that the curve leaves out, as one charge's electrons are changing their state there or before it, and a dash one that wasn't obtained.", "points": ["-1.39 | -6.48 | 2.621 | –", "-1.06 | -4.91 | 1.423 | –", "-0.72 | -3.34 | 0.623 | (2.760)", "-0.37 | -1.70 | 0.152 | 2.114", "0.00 | 0.00 | 0.000 | 1.203", "0.25 | 1.16 | 0.066 | 0.715", "0.50 | 2.32 | 0.260 | 0.340", "0.75 | 3.48 | 0.587 | 0.092", "1.00 | 4.65 | 1.063 | 0.000", "1.32 | 6.11 | 1.931 | 0.182", "1.56 | 7.25 | 2.869 | 0.640", "1.80 | 8.34 | 4.046 | 1.444", "2.02 | 9.38 | (5.466) | 2.651"]}, "host_crystal": {"primitive_cell_Å": ["0.0000 3.0398 0.0000", "-1.3888 0.0000 5.6410", "6.1283 -1.5199 0.0022"], "supercell_matrix": [[-2, -2, -1], [-4, 1, 0], [1, -1, -2]], "nearest_image_Å": 12.6, "means_over_directions_in_r²SCAN": {"optical_permittivity": 3.78, "static_permittivity": 11.0, "mean_longitudinal_optical_phonon_meV": 80}, "masses_of_one_band_and_valley_in_HSE06": {"electron": {"density_of_states": 0.27, "harmonic_mean": 0.27}, "hole": {"density_of_states": 3.7, "harmonic_mean": 3.6}}}, "notes_on_the_results": {"notes_with_values_in_HSE06_unless_they_name_another_method": ["At the other charge's structure C_O–Hf_Ga(+3) has a lower electronic state than the one whose values are given: by 0.08 eV in DD-r²SCAN (net spin 0 μB).", "In the search for starts this pair at +3 and +2 lay above its separated parts at every Fermi level, so there it isn't bound, and would last only while they can't move."]}, "run_times": ["HSE06 relaxation and search for lower electronic states in our DFT code, 3 runs (170 atoms): 27 to 29 s each on one H100.", "HSE06 in our DFT code: both charges' relaxations, the points of both curves, and the searches for lower electronic states (170 atoms): 317 s on one H100.", "HSE06 relaxation of the perfect supercell, and band edges in the primitive cell, in our DFT code (170 atoms): 19 s on one H200.", "HSE06 electron–phonon couplings with the band edges in our DFT code (170 atoms): 178 s on one H100.", "DD-r²SCAN in our DFT code: both charges' relaxations, the points of both curves, and the searches for lower electronic states (170 atoms): 334 s on one H100.", "DD-r²SCAN relaxation of the perfect supercell, and band edges in the primitive cell, in our DFT code (170 atoms): 17 s on one H200.", "HISS in our DFT code: both charges' relaxations, the points of both curves, and the searches for lower electronic states (170 atoms): 286 s on one H100.", "HISS relaxation of the perfect supercell, and band edges in the primitive cell, in our DFT code (170 atoms): 51 s on one H200.", "r²SCAN in our DFT code: both charges' relaxations, the points of both curves, and the searches for lower electronic states (170 atoms): 971 s on 32 vCPUs (Intel Xeon 6975P-C).", "r²SCAN relaxation of the perfect supercell, and band edges in the primitive cell, in our DFT code (170 atoms): 20 s on 32 vCPUs (AMD EPYC)."]}